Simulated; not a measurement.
{"formula": "NaAmPO4", "space_group": "P3m1", "property": "relaxed structure and formation energy", "method": {"name": "r²SCAN", "program": "dft", "known_error": "On compounds of Pa to Cm in our tests, with or without rVV10, it missed over 50 measured formation enthalpies by 0.07 to 0.08 eV per atom and 147 volumes by 2.2% on average."}, "notes": ["DFT took every step of the relaxation. No distortion of lower symmetry was looked for, except any that an order of spins or orbitals brings, so the crystal may be unstable against one.", "The values with spin–orbit coupling rest on a further run, with no atom moved and the spins started along c. All the others leave it out. With Pa to Cm we haven't tested the coupling's effect on the formation energy against measurement, and it can differ much between functionals and between programs.", "The hull is built from a list of measured and predicted phases of these elements, in the same method. Most of those were relaxed by a learned potential and then loosely by DFT, which in a few left the potential's cell as it was.", "In our tests the cohesive energies of Th to Cm missed by up to 1 eV per atom.", "The density takes Am's mass number as 243.", "A label such as Na1 counts that element's sites, in the structure's order.", "Nearly all the compounds of Am from which the hull is built are copies of like elements' compounds, so a missing competing phase is likelier than usual.", "A partly filled 5f shell has several states in r²SCAN, and a calculation can end in one that is up to 0.1 eV per atom above the lowest, with another gap and another ranking of the magnetic orders. In our tests against measurement, r²SCAN bound trivalent americium too weakly, by about 0.8 eV for each Am atom, and tetravalent by 0.4. So it can make americium divalent where it really isn't.", "The moments on americium are the spins alone, without the orbital moment. In trivalent americium, the usual kind, the orbital moment cancels the spin, so americium may really have no moment.", "Americium has no stable isotope, so this crystal is radioactive.", "With spin–orbit coupling a gap in r²SCAN is usually too narrow, so it needn't be nearer the real one than the gap without.", "r²SCAN can choose the wrong magnetic order, or give one to a crystal that really has none."], "values": {"formation_energy_eV_per_atom": -2.676, "energy_above_hull_meV_per_atom": 50, "cohesive_energy_eV_per_atom": 5.26, "band_gap_eV": 0.25, "gap_is_direct": false, "least_direct_gap_eV": 0.26, "density_g_per_cm3": 6.58, "volume_Å3_per_atom": 13.01, "magnetic_order": "ferromagnetic", "kind_of_order_is_decided_in_this_method": true, "net_moment_μB_per_formula_unit": 7.0, "formation_energy_with_spin_orbit_eV_per_atom": -2.638, "band_gap_with_spin_orbit_eV": 0.0, "dimensions_of_bonding": 3, "is_polar": true, "nearest_neighbours_Å": {"P–O": 1.52, "Na–O": 2.2, "Am–O": 2.42}, "neighbours": {"Na1": "6 O (3 at 2.23 and 3 at 2.28 Å) [NaO₆ octahedron, angles 82 to 97°]", "Na2": "10 O (1 at 2.20, 6 at 2.76 and 3 at 3.06 Å)", "Am1": "12 O (3 at 2.62, 3 at 2.72 and 6 at 3.17 Å)", "Am2": "10 O (1 at 2.42, 6 at 2.78 and 3 at 2.86 Å)", "P1 and P2": "4 O at 1.52 to 1.55 Å", "O1": "1 P at 1.52 Å, 1 Na at 2.20 Å and 3 Am at 3.17 Å", "O2": "1 P at 1.53 Å and 4 Am (1 at 2.42 and 3 at 3.17 Å)", "O3": "1 P at 1.55 Å, 2 Na at 2.28 and 3.06 Å and 3 Am (1 at 2.72 and 2 at 2.78 Å)", "O4": "1 P at 1.55 Å, 3 Na (1 at 2.23 and 2 at 2.76 Å) and 2 Am at 2.62 and 2.86 Å"}, "shortest_distances_of_other_pairs_Å": {"Am–P": 3.04, "Na–P": 3.26, "Na–Am": 3.34, "Na–Na": 3.39}, "lowest_mixture_of_other_formulas": [{"formula": "AmPO4", "space_group": "P2_1/c", "share_of_atoms": 0.464, "formation_energy_eV_per_atom": -2.998, "structure_is_by_analogy": true}, {"formula": "Na3PO4", "space_group": "P-42_1c", "share_of_atoms": 0.381, "formation_energy_eV_per_atom": -2.371, "structure_is_from": "the Materials Project"}, {"formula": "Am2O3", "space_group": "Ia-3", "share_of_atoms": 0.119, "formation_energy_eV_per_atom": -3.215}, {"formula": "AmP", "space_group": "Fm-3m", "share_of_atoms": 0.036, "formation_energy_eV_per_atom": -1.345}], "energy_above_that_mixture_meV_per_atom": 50}, "structure": {"cell": {"a": 5.487, "c": 6.984}, "sites": [["Na", "1a", 0, 0, 0], ["Na", "1b", "1/3", "2/3", 0.1726], ["Am", "1a", 0, 0, 0.4849], ["Am", "1c", "2/3", "1/3", 0.8484], ["P", "1b", "1/3", "2/3", 0.7045], ["P", "1c", "2/3", "1/3", 0.2834], ["O", "1b", "1/3", "2/3", 0.4875], ["O", "1c", "2/3", "1/3", 0.5025], ["O", "3d", 0.1813, 0.8187, 0.786], ["O", "3d", 0.8179, 0.1821, 0.2024]], "relaxed_in": "r²SCAN", "before_relaxation": {"source": "a guess, made by putting other elements into another crystal's structure, with its cell estimated from like compounds, by learned potentials and a fit to DFT's volumes", "space_group": "P3m1", "cell": {"a": 5.539, "c": 7.046}, "sites": [["Na", "1a", 0, 0, 0], ["Na", "1b", "1/3", "2/3", 0.1677], ["Am", "1a", 0, 0, 0.4838], ["Am", "1c", "2/3", "1/3", 0.8477], ["P", "1b", "1/3", "2/3", 0.7037], ["P", "1c", "2/3", "1/3", 0.2853], ["O", "1b", "1/3", "2/3", 0.4853], ["O", "1c", "2/3", "1/3", 0.5056], ["O", "3d", 0.1806, 0.8194, 0.7857], ["O", "3d", 0.8186, 0.1814, 0.2035]]}}, "notes_on_the_results": {"notes": ["Through its 6 O, Na1 shares faces with 3 Na and 5 Am, and corners with 6 P. Through its 10 O, Na2 shares faces with 3 Na, 6 Am and 1 P, edges with 3 P, and corners with 6 Na, 3 Am and 1 P. Through its 12 O, Am1 shares faces with 5 Na and 3 Am, edges with 6 Am and 6 P, and corners with 3 Na and 3 Am. Through its 10 O, Am2 shares faces with 6 Na, 3 Am and 1 P, edges with 3 P, and corners with 9 Am and 1 P. Through its 4 O, P1 shares a face with 1 Na, edges with 6 Am, and corners with 4 Na. Through its 4 O, P2 shares a face with 1 Am, edges with 3 Na and 3 Am, and corners with 3 Na and 1 Am.", "The formation energy is relative to bcc Na, distorted double hcp Am (antiferromagnetic in r²SCAN, unlike the real metal), black P (measured enthalpies usually start from red P or else from white P, which lies higher) and O₂ molecules.", "Another structure of this formula, one built by analogy with a form of NaSrPO₄, in space group Pnma, lies 4 meV per atom below the crystal, which counts as a tie, and its volume is about 4% larger.", "The relaxed crystal is itself among the listed phases, one built by analogy with a form of NaBaPO₄.", "The band gap is indirect, from L to Γ. Both edges of the gap belong to the majority spin. The least direct gap within one spin lies at Γ. r²SCAN puts the filled 5f levels of americium too high and the empty ones too low, so the real gap may be much wider than r²SCAN's, as it was by 1.5 to 2 eV in our tests of three dioxides.", "With spin–orbit coupling it has no gap, as the valence and conduction bands, of both spins together, touch."]}, "run_times": {"relaxation_and_ground_state": ["r²SCAN single point, 4 runs (14 atoms, spin-polarised): from 15 s (135 k-points, light settings) to 26 s (144 k-points, light settings) on 4 vCPUs (AMD EPYC), summing to 85 s.", "r²SCAN single point, 11 runs (spin-polarised): from 9 s (28 atoms, 72 k-points, light settings) to 5.4 min (56 atoms, 72 k-points, light settings) on 16 vCPUs, summing to 13 min.", "r²SCAN relaxation (14 atoms, 108 k-points, spin-polarised, 8 steps): 91 s on 16 vCPUs (Intel Xeon).", "r²SCAN single point with band energies, 2 runs (14 atoms, 288 k-points, spin-polarised): 32 s (bands at 104 k-points) and 45 s (bands at 11 k-points) on 16 vCPUs.", "r²SCAN single point with band energies (14 atoms, 100 k-points, bands at 10 k-points, spin-polarised): 34 s on 4 vCPUs (AMD EPYC).", "r²SCAN+SOC single point with band energies (14 atoms, 100 k-points, bands at 10 k-points): 2.0 min on 16 vCPUs (Intel Xeon).", "Together these used 5.0 vCPU-hours."]}}